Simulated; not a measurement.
{"material": "amorphous Al₇₉Sr₂₁ oxide", "nominal_atomic_percent": {"Al": 32.99, "O": 58.25, "Sr": 8.77}, "how_its_cells_were_made": "The learned potential PET-MAD-S 1.6 cooled 6 melts of about 102 atoms (starting temperature 3500 to 3700 K) at 77 to 82 K/ps, with its pressure corrected to DFT's, to 45% of their starting temperature, and then to 300 K in a few ps. VASP, in r²SCAN+rVV10 without spin, then relaxed each glass's atoms and volume at 0 K. Springs kept the hot anions from pairing. So fast a quench leaves more disorder than a real glass has, and the composition may really crystallise or unmix.", "cell": "Number 5 of 6. One cell's values scatter about the glass's.", "atoms_in_the_cell": {"Al": 32, "O": 57, "Sr": 9}, "structure": {"method": "A learned potential's quench, last relaxed in r²SCAN+rVV10 by our DFT code.", "cubic_cell_side_angstrom": 10.8, "positions_angstrom": {"Al": [[8.76, 2.51, 9.62], [0.78, 9.42, 8.02], [2.24, 7.19, 9.56], [0.33, 6.11, 7.37], [9.46, 5.08, 9.93], [6.22, 4.31, 9.56], [10.36, 3.29, 4.71], [4.24, 2.94, 5.78], [5.29, 5.28, 7.25], [9.08, 8.33, 8.68], [2.12, 1.33, 8.93], [4.69, 0.26, 5.36], [1.95, 1.88, 3.98], [1.83, 0.06, 6.0], [2.82, 0.86, 0.98], [9.8, 8.69, 5.97], [1.86, 4.59, 5.3], [7.33, 10.63, 9.97], [10.79, 6.86, 1.22], [4.04, 5.6, 0.21], [9.94, 0.53, 4.1], [2.59, 6.85, 2.97], [10.43, 6.24, 4.24], [4.79, 5.26, 4.63], [5.79, 1.86, 0.43], [4.0, 9.6, 2.75], [10.71, 3.27, 8.03], [4.76, 2.16, 2.75], [5.6, 7.05, 2.26], [8.21, 7.65, 0.33], [2.74, 4.4, 8.72], [5.3, 1.34, 8.35]], "O": [[7.81, 8.97, 10.03], [6.12, 0.13, 0.41], [9.03, 2.47, 7.86], [9.55, 0.53, 2.44], [8.36, 8.8, 7.12], [3.8, 0.92, 9.05], [9.2, 2.02, 4.8], [0.82, 6.04, 5.63], [10.52, 7.68, 7.59], [3.04, 5.7, 4.28], [1.88, 5.94, 8.25], [2.9, 8.46, 3.54], [5.65, 4.17, 5.87], [6.8, 5.25, 8.13], [3.36, 10.03, 1.17], [3.91, 6.47, 1.8], [9.32, 7.33, 4.95], [6.41, 2.31, 2.07], [6.94, 6.88, 1.18], [6.08, 2.46, 9.55], [10.03, 5.3, 0.83], [2.65, 4.65, 10.51], [1.24, 7.33, 0.15], [5.2, 1.65, 6.6], [4.49, 0.48, 3.46], [4.35, 3.35, 3.96], [6.27, 10.36, 5.18], [1.57, 1.07, 10.57], [3.01, 1.62, 5.38], [9.53, 4.72, 4.1], [0.74, 9.35, 6.18], [8.57, 0.98, 10.34], [10.33, 3.3, 9.88], [2.0, 1.55, 2.33], [6.01, 5.95, 3.58], [1.34, 0.38, 7.7], [9.18, 10.01, 4.92], [3.11, 4.16, 6.42], [10.23, 9.65, 9.08], [4.14, 2.04, 1.05], [3.42, 10.03, 5.96], [1.21, 3.5, 3.97], [10.04, 5.01, 8.15], [8.94, 6.81, 9.73], [4.5, 4.42, 8.57], [5.54, 8.72, 2.76], [0.78, 6.55, 2.85], [0.81, 0.73, 4.67], [1.69, 2.99, 8.47], [9.55, 8.08, 1.37], [2.26, 8.67, 8.6], [7.97, 4.04, 10.19], [4.95, 6.57, 6.1], [5.53, 4.69, 0.33], [3.95, 6.99, 9.92], [0.28, 3.61, 6.29], [6.39, 10.79, 8.49]], "Sr": [[7.61, 4.57, 1.98], [2.83, 7.78, 6.06], [7.21, 10.72, 2.79], [10.53, 10.32, 0.57], [6.84, 8.06, 5.24], [8.15, 4.3, 6.41], [7.98, 0.45, 6.64], [1.0, 3.44, 0.98], [4.47, 9.37, 9.84]]}}, "density": {"method": "The volume that VASP's r²SCAN+rVV10 gave after the learned potential's quench.", "known_error": "It was 4% from the measured density (root mean square) in 45 oxide glasses and dense films.", "g_per_cm3": 3.38}, "thermal_conductivity": {"method": "Calculated by the harmonic theory of Allen and Feldman, in r²SCAN+rVV10 without spin, by our plane-wave PAW DFT code. That relaxed the cell's atoms again at its volume, to 0.003 eV/Å, and found its force constants by perturbation theory, at 500 eV and Γ. They were interpolated to 4×4×4 wavevectors, with the long-ranged forces of the Born charges. A mode's diffusivity sums its couplings to the others by the heat flux, and we gave that sum's delta function a Gaussian's standard deviation of 1.4 meV, which is four spacings of the lower half of the modes. The modes have Bose–Einstein statistics, and the structure is frozen at every temperature. Anharmonicity, the long free paths of sound waves, any electrons' heat and a film's interfaces are left out.", "known_error": "It usually reads low, and it failed its check on films. For about 55 bulk oxide glasses at room temperature, it gave a median 0.8 of the measured value, and 0.65 to 1.1 for eight in ten. About a quarter of those were measured as diffusivities, which we multiplied by our own heat capacities. For 19 oxide and nitride films the median was 0.8 too, but that range was 0.5 to 1.6, and it predicted the changes between one laboratory's films no better than assuming none. In–Zn and In–Ga–Zn oxides read 0.45 to 0.75, and no oxide of Hf or Zr could be checked. Other temperatures are nearly unchecked, and the cold values can be much lower still, as Si₃N₄'s was at 100 K.", "at_300_k_w_per_m_k": 0.972, "along_x_y_and_z_at_300_k_w_per_m_k": [0.869, 1.03, 1.02], "by_temperature_w_per_m_k": {"100 K": 0.429, "150 K": 0.632, "200 K": 0.782, "250 K": 0.892, "300 K": 0.972, "400 K": 1.08, "500 K": 1.14, "600 K": 1.17}}, "dielectric_response": {"method": "Perturbation theory in r²SCAN+rVV10 by our DFT code, on a shifted 2×2×2 mesh, with the ions' part from the harmonic modes at Γ. One soft mode can dominate that part in a cell.", "known_error": "These weren't themselves checked against measurements. In 356 oxide cells both constants were a median 2% above those of a method in VASP, whose static constant erred by about 25% against measured oxides. That one was 1.6 to 1.8 times too high for five of nine films with much La or Zr, and only 0.4 to 0.6 of the four highest measured constants, those of Nb₂O₅, SrTa₂O₆, LaLuO₃ and a bismuth borate.", "electronic_dielectric_constant": 2.78, "static_dielectric_constant": 8.96, "mean_born_charges_e": {"Al": 2.6, "O": -1.84, "Sr": 2.44}}, "run_times": ["r²SCAN+rVV10 relaxation, perturbation theory with a field and Allen–Feldman sums in our DFT code (98 atoms): 399 s on 16 vCPUs (AMD EPYC)."]}